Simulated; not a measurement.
{"formula": "VI2", "space_group": "R-3m", "property": "magnetic ordering temperature, exchange couplings and magnons", "method": {"name": "r²SCAN+U+rVV10 (U = 1 eV on V) fit to collinear orders' energies, with a classical Monte Carlo", "program": "The DFT code and UppASD 6.0.2", "known_error": "On oxides and fluorides with a U it was mostly too low, and came within a quarter of the measured ordering temperature for 7 of 9 in our first test but only 1 of 11 in a second, where it gave 0.1 to 2 times the measured one, and it was far too high for a ferromagnetic iodide."}, "notes": ["These values belong to the calculated collinear order, which may well not be the real one, and another order would have others.", "The couplings are from the energies of collinear orders, with the relaxed crystal held. 20 runs were made, in cells of up to 24 atoms. The k-meshes have 18 to 64 points. The order's distortion, which is averaged out of the structure, is left out of these runs too. It lowers the calculated order, so the model can understate that order's stability and its ordering temperature.", "The model leaves out anisotropy, which can hold a collinear order against a small gain.", "The Curie–Weiss temperature is much rougher than an ordering temperature, and can have the wrong sign where couplings compete.", "A coupling's neighbours are the number of such pairs that an atom of its first site has, on average.", "With the same couplings, quantum spins S would have mean-field and Curie–Weiss temperatures (S + 1)/S times as large as these classical ones.", "With a U the couplings and magnons may still be too strong. Classical spins order too low, which can hide that in the temperature.", "An element's sites are numbered as they come in the structure.", "The values leave out spin–orbit coupling.", "The remaining notes are on the crystal's structure and ground state.", "In our tests on five chlorides and bromides, the gap in r²SCAN with a U was up to 1.5 eV too narrow.", "r²SCAN+U+rVV10 can choose the wrong magnetic order, or give one to a crystal that really has none."], "caution": "Some of these results are doubtful; see the notes after them.", "values": {"neel_temperature_K": null, "mean_field_temperature_K": null, "curie_weiss_temperature_K": 5.7, "model_keeps_the_order": false, "magnon_bandwidth_meV": null, "mean_spins_with_what_they_induce_μB": {"V1": 3.0, "V2": 3.0}, "chief_couplings": [{"pair": "V1–V1", "distance_Å": 4.08, "neighbours": 6, "spins": "33% opposed", "J_meV": 0.48}, {"pair": "V1–V1", "distance_Å": 7.07, "neighbours": 6, "spins": "67% opposed", "J_meV": -0.07}, {"pair": "V1–V1", "distance_Å": 8.17, "neighbours": 6, "spins": "67% opposed", "J_meV": -0.32}, {"pair": "V2–V2", "distance_Å": 4.08, "neighbours": 6, "spins": "33% opposed", "J_meV": 0.66}, {"pair": "V2–V2", "distance_Å": 7.07, "neighbours": 6, "spins": "67% opposed", "J_meV": -0.08}, {"pair": "V2–V2", "distance_Å": 8.17, "neighbours": 6, "spins": "67% opposed", "J_meV": -0.31}, {"pair": "V1–V2", "distance_Å": 7.17, "neighbours": 6, "spins": "17% opposed", "J_meV": 0.05}, {"pair": "V1–V2", "distance_Å": 8.25, "neighbours": 6, "spins": "half opposed", "J_meV": 0.02}]}, "measured": ["Measured on VI2 (CdI2 type, P-3m1): Curie-Weiss temperature -143 K (from high-temperature susceptibility, magnetic susceptibility).", "Measured on VI2 (black): Curie-Weiss temperature -140 K."], "structure": {"cell": {"a": 4.083, "c": 40.653}, "sites": [["V", "3a", 0, 0, 0], ["V", "3b", 0, 0, 0.5], ["I", "6c", 0, 0, 0.1268], ["I", "6c", 0, 0, 0.2934]], "relaxed_in": "r²SCAN+U+rVV10 (U = 1 eV on V)", "starting_structure": "a calculated one from the Open Quantum Materials Database"}, "ground_state": {"method": "r²SCAN+U+rVV10", "program": "dft", "energy_above_hull_meV_per_atom": 0, "magnetic_order": "antiferromagnetic", "kind_of_order_is_decided_in_this_method": false}, "notes_on_the_results": {"notes": ["They are fitted to E = −Σ J e·e over pairs of unit vectors, so a positive J favours parallel spins. There are 8 couplings, out to 8.3 Å, which take in those of longer bonds. The fit misses the energies by 0.02 meV per spin, where those energies span 2.5 meV per spin. With only 7 of the couplings it misses by 0.05, so the others may be standing in for something else, and the results are rough.", "All of one atom's couplings add up to: V1 +1.94, V2 +2.30 meV. In such a sum each counts as positive where it favours this order. In the model, parallel spins lie 0.32 meV per spin above this order, with the structure held.", "Cooled in UppASD, the model ends in a spiral or canted state, 0.25 meV per spin below this order. That gain is 19.0% of the cooled state's energy. In that state the V2–V2 pairs at 4.08 Å that are opposed in this order have a mean cosine of +0.77, and the V1–V1 pairs at 4.08 Å that are opposed in this order have a mean cosine of +0.77.", "In a classical Monte Carlo (UppASD) the cooled state orders at 4.0 K, against 11 K in mean field. Since that state isn't the collinear order that was calculated, neither of its temperatures is given as a value.", "The remaining notes are on the crystal's structure and ground state.", "In its magnetic order, a distortion strains the crystal by up to 0.4% and shifts atoms by up to 0.02 Å, which is averaged out in the structure that is given."]}, "run_times": {"this_property": ["r²SCAN+U+rVV10 single point, 15 runs (24 atoms, spin-polarised): from 7 s (18 k-points) to 27 s (20 k-points) on 16 vCPUs, summing to 4.7 min.", "r²SCAN+U+rVV10 single point, 5 runs (spin-polarised): from 5 s (6 atoms, 64 k-points) to 11 s (12 atoms, 30 k-points) on 4 vCPUs (AMD EPYC), summing to 39 s.", "UppASD, classical Heisenberg Monte Carlo temperature scan with the model's ground state (8 spins and 120 couplings per cell, supercells of some thousands of spins): 47 s on 16 vCPUs (AMD EPYC).", "Together these used 90 vCPU-minutes."]}}